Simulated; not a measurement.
{"property": "adsorption energy beyond DFT", "adsorbate": "AcOH", "adsorbate_name": "acetic acid", "adsorbate_formula": "C2H4O2", "surface": "TiN(111), with a full layer of NH in the places of the next N", "series": ["Adsorption of the carboxylic acids, RCOOH, on TiN(111), with a full layer of NH in the places of the next N, changing the group R", "Adsorption of AcOH on NHx-ended nitrides, changing the nitride", "Adsorption of AcOH on TiN(111), changing how the surface is ended"], "definition": "The energy of the slab with one adsorbate, less those of the relaxed clean slab and the free adsorbate, so that a negative one means binding. It has no zero-point, thermal or spin–orbit term.", "slab": "The slab was cut from the bulk crystal, with 7 atomic layers, of which 4 are Ti. The lowest 3 are held at the bulk's places. A held layer of O covers its back. Its cell has 48 Ti, 48 N, 12 H and 12 O, and one adsorbate on one side, which is 1.08 per nm².", "structures": "A value beyond DFT is from single points on r²SCAN+rVV10's lattice and structures, and not at its own minimum. The structure with the adsorbate is the lowest found in which it stays whole, from poses that learned potentials proposed. No atom of it is within bonding distance of the surface. It donates 1 hydrogen bond and accepts 1 hydrogen bond.", "methods": {"RPA": "Exact exchange and the RPA's correlation on PBEsol's orbitals, with PAW, cutoffs of 570 eV for the orbitals and 200 eV for the response, and the DFT code's own corrections for that cutoff and for the mesh. It takes the whole slab, without spin, in a cell 28 Å high, with a shifted 2×2 mesh, and the free adsorbate in a box. The slab has Fermi–Dirac smearing of 0.1 eV.", "the functionals": "Plane-wave PAW DFT, with a dipole correction and Gaussian smearing of 0.2 eV, extrapolated to none. r²SCAN+rVV10 relaxed the slabs at a cutoff of 570 eV with a shifted 2×2 mesh, and their energies are single points with a shifted 3×3 mesh. rev-vdW-DF2 and vdW-DF2 each relaxed the lowest structure and its references again, with no search of its own (so a looser form may be lower in it) and with the slab scaled to its own lattice, at 510 eV (570 for vdW-DF2). The free adsorbate is in a box, at Γ with 0.01 eV of smearing. The DFT code's cutoffs are the middle of a smooth edge, and its single points have its search for lower electronic states. The slab's runs have no spin."}, "known_errors": {"beyond DFT": "This sort of face and adsorbate is unchecked against measurements. In tests of convergence alone, a finer mesh or a higher response cutoff moved the RPA by 0.01 eV (1%) on average.", "the functionals": "This sort of face wasn't checked against measurements. On others r²SCAN+rVV10 mostly bound small adsorbates too strongly, with mean errors of 23% for atoms, radicals and CO on bare metals, 31% for other molecules there and 41% on bare conducting compounds. Against the RPA on its own structures, on Cu, Ru, Mo and TiN, r²SCAN+rVV10 bound molecules more strongly by 0.42 eV on average (44%, in 38 cases), and atoms and radicals by 0.45 eV (12%, in 17). rev-vdW-DF2 did so by 21% and 13%. In 70 random cases, two searches that were at least as thorough as this one differed by over 0.05 eV in five (by up to 1.2 eV, or about 50%), and in a sixth only one of them found a minimum with the molecule whole. So a lower structure is missed in a few per cent or more. In 25 cases, 1.3 to 2 times the area moved the energy by 0.02 eV on average (1%), and 0.19 at most. On ten metallic faces two more held layers moved CO's and O's energies by 0.06 eV on average (2%), and by 0.13 at most."}, "notes": ["The full, ordered layer is an idealised ending."], "adsorption_energy_eV": {"RPA": -0.44, "r²SCAN+rVV10": -0.57, "rev-vdW-DF2": -0.49, "vdW-DF2": -0.39}, "agreement": "All the methods agree on the sign.", "structure": {"about": "In Å, from the slab's nearest atom, with z along the outward normal.", "cell_ang": [[10.347, 0.0, 0.0], [-5.174, 8.961, 0.0], [0.0, 0.0, 31.0]], "adsorbate": ["C -0.69 1.21 3.80", "C -0.47 0.82 2.37", "O 0.12 -0.18 2.01", "O -1.00 1.71 1.53", "H -0.26 0.46 4.46", "H -1.76 1.31 4.00", "H -0.24 2.18 3.99", "H -0.83 1.42 0.59"], "nearest_atoms_of_the_slab": ["H 0.00 0.00 0.00", "N -0.26 0.44 -0.89", "H -0.25 3.49 0.10", "H -2.92 1.95 0.10", "N -2.85 1.93 -0.91", "N -0.25 3.43 -0.92", "Ti -1.97 0.44 -1.96", "Ti 0.61 1.93 -1.96", "H 2.27 -1.07 0.10", "H -0.22 -2.52 0.10", "H 2.33 1.89 0.11", "H -2.82 -1.08 0.11", "Ti -1.98 3.43 -1.98", "N -2.83 -1.06 -0.91", "N 2.33 1.92 -0.91", "N 2.33 -1.06 -0.92", "N -0.25 -2.55 -0.92", "N -1.11 1.92 -3.20", "Ti 0.62 -1.07 -2.03"]}, "run_times": ["the RPA on PBEsol's orbitals, in the DFT code, 2 runs (120 to 128 atoms): 220 to 224 s each on one H200.", "the RPA on PBEsol's orbitals, for the free adsorbate, in the DFT code (8 atoms): 24 s on one H100."]}